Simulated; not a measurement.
{"formula": "Ca4MnFe3O10", "space_group": "P2_1/c", "property": "magnetic ground state among collinear orders", "method": {"name": "r²SCAN+U (U = 1.7 eV on Mn and 2.5 eV on Fe)", "program": "dft", "known_error": "On oxides and halides with a U in our tests, it told rightly whether a magnet has a net moment or is an antiferromagnet in 158 of 184, missed measured ordered moments by 0.3 μB on average, and gave an order to 10 of 11 that really have none. Its competing phases and elements may have used any of our builds. Put on one zero, their energies agreed within 0.13 meV per atom in nine of ten, but about one magnetic run in fifty ended in another state."}, "notes": ["The moments are spins alone, and a site's is that within a sphere whose radius is about 0.4 of its atom's shortest bond.", "A label such as Fe1 counts that element's sites, in the structure's order.", "In our tests on oxides, the gap in r²SCAN with a U missed measured ones by 0.5 eV on average, and was about as often too wide as too narrow."], "caution": "Some of these results are doubtful; see the notes after them.", "structure": {"cell": {"a": 5.524, "b": 5.382, "c": 15.967, "beta": 110.1}, "sites": [["Ca", "4e", 0.0879, 0.0291, 0.6098], ["Ca", "4e", 0.3716, 0.0255, 0.8905], ["Mn", "2a", 0, 0, 0], ["Fe", "2d", 0.5, 0, 0.5], ["Fe", "4e", 0.3134, 0.553, 0.7523], ["O", "4e", 0.0636, 0.0371, 0.1473], ["O", "4e", 0.2371, 0.7312, 0.0171], ["O", "4e", 0.2843, 0.2221, 0.0167], ["O", "4e", 0.297, 0.0251, 0.3639], ["O", "4e", 0.3734, 0.5966, 0.2496]], "relaxed_in": "r²SCAN+U (U = 1.7 eV on Mn and 2.5 eV on Fe)", "starting_structure": "a calculated one from the Materials Project"}, "values": {"magnetic_order": "antiferromagnetic", "kind_of_order_is_decided_in_this_method": true, "net_moment_μB_per_formula_unit": 0.0, "site_moments_μB": {"Mn": [3.18, -3.18], "Fe1": [3.93, -3.93], "Fe2": [3.66, -3.66], "O1": [0.16, -0.16], "O2": [0.09, -0.09], "O3": [0.09, -0.09], "O4": [0.08, -0.08]}, "list_of_orders": [{"order": "the ground state's order (spins opposed in all of the Fe2–Fe2 pairs at 3.41 Å, all of the Fe1–Fe2 pairs at 3.75 Å, all of the Fe2–Mn pairs at 3.84 Å and all of the Fe1–Mn pairs at 3.87 Å)", "energy_meV_per_magnetic_atom": -121}, {"order": "spins opposed in all of the Fe2–Fe2 pairs at 3.41 Å, all of the Fe1–Fe2 pairs at 3.75 Å, half of the Fe2–Mn pairs at 3.84 Å and half of the Fe1–Mn pairs at 3.87 Å", "energy_meV_per_magnetic_atom": -109}, {"order": "spins opposed in half of the Fe2–Fe2 pairs at 3.41 Å, all of the Fe1–Fe2 pairs at 3.75 Å, all of the Fe2–Mn pairs at 3.84 Å and half of the Fe1–Mn pairs at 3.87 Å", "energy_meV_per_magnetic_atom": -108}, {"order": "Fe opposed to Mn (spins opposed in none of the Fe2–Fe2 pairs at 3.41 Å, none of the Fe1–Fe2 pairs at 3.75 Å, all of the Fe2–Mn pairs at 3.84 Å and all of the Fe1–Mn pairs at 3.87 Å)", "energy_meV_per_magnetic_atom": -28}, {"order": "parallel spins", "energy_meV_per_magnetic_atom": 0}]}, "ground_state": {"method": "r²SCAN+U", "program": "dft", "energy_above_hull_meV_per_atom": 3}, "notes_on_the_results": {"notes": ["By their coarse meshes of k-points, the list's energies can be several meV off.", "Spins are opposed in all of the Fe2–Fe2 pairs at 3.41 Å and in all of the Fe1–Fe2 pairs at 3.74 Å. The spins form alternating (012) layers, 2.2 Å apart. The pairs that O bridges at over 140° are Fe–O–Fe at 3.74 Å (143°), all opposed; and Fe–O–Mn at 3.86 Å (161 to 162°), all opposed.", "This is the lowest state found from 45 collinear starts. The list's distances and energies, per Mn or Fe atom, are from rougher runs with fewer k-points, on the structure relaxed from parallel spins. With the two compared states relaxed and with the full k-points, this state lies 132 meV per Mn or Fe atom below parallel spins. The list leaves out further states, from −105 up.", "The electrons with a U may settle in several states, and this is the lowest that a search found in this cell."]}}